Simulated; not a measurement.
{"formula": "Li4Ba3Si2N6", "space_group": "C2/m", "property": "relaxed structure and formation energy", "method": {"name": "r²SCAN", "program": "dft", "known_error": "On compounds other than oxides and halides in our tests, it missed measured formation enthalpies by 0.06 eV per atom and volumes by 1.6% on average. Its competing phases and elements may have used any of our builds. Put on one zero, their energies agreed within 0.13 meV per atom in nine of ten, but about one magnetic run in fifty ended in another state."}, "notes": ["A learned potential took the relaxation's first steps, and DFT finished it. No distortion of lower symmetry was looked for, except any that an order of spins or orbitals brings, so the crystal may be unstable against one.", "The hull is built from a list of measured and predicted phases of these elements, in the same method. Most of those were relaxed by a learned potential and then loosely by DFT, which in a few left the potential's cell as it was.", "A label such as Ba1 counts that element's sites, in the structure's order.", "The formation energy is relative to bcc Li, bcc Ba, diamond Si and N₂ molecules.", "Our list of phases has no other structure of this formula, so none was compared.", "The gap in r²SCAN is typically 20 to 30% too narrow, by our tests."], "values": {"formation_energy_eV_per_atom": -0.975, "energy_above_hull_meV_per_atom": 20, "cohesive_energy_eV_per_atom": 4.34, "band_gap_eV": 2.02, "gap_is_direct": false, "least_direct_gap_eV": 2.07, "density_g_per_cm3": 4.79, "volume_Å3_per_atom": 13.41, "magnetic_order": "none", "dimensions_of_bonding": 3, "is_polar": false, "nearest_neighbours_Å": {"Si–N": 1.74, "Li–N": 2.05, "Ba–N": 2.72}, "neighbours": {"Li": "4 N at 2.05 to 2.43 Å and 1 Li at 2.34 Å [LiN₄, with angles of 80 to 128°]", "Ba1": "6 N (4 at 2.82 and 2 at 3.34 Å), 8 Li (4 at 3.00 and 4 at 3.33 Å) and 2 Si at 3.31 Å [4 more N at 3.78 Å]", "Ba2": "8 N at 2.72 to 3.24 Å, 2 Li at 2.93 Å and 2 Si at 3.24 Å", "Si": "4 N (2 at 1.74, 1 at 1.80 and 1 at 1.89 Å) [SiN₄ tetrahedron, angles 91 to 114°]", "N1": "2 Si at 1.80 and 1.89 Å (89° apart), 2 Li at 2.43 Å and 5 Ba (2 at 2.92, 2 at 3.24 and 1 at 3.34 Å)", "N2": "1 Si at 1.74 Å, 3 Li (1 at 2.05, 1 at 2.10 and 1 at 2.18 Å) and 3 Ba (1 at 2.72, 1 at 2.82 and 1 at 2.89 Å)"}, "shortest_distances_of_other_pairs_Å": {"Si–Si": 2.6, "Li–Si": 2.66, "Ba–Ba": 3.47}, "lowest_mixture_of_other_formulas": [{"formula": "Li5SiN3", "space_group": "C2/m", "share_of_atoms": 0.48, "formation_energy_eV_per_atom": -0.896, "structure_is_from": "our own calculations"}, {"formula": "BaSiN2", "space_group": "Cmce", "share_of_atoms": 0.32, "formation_energy_eV_per_atom": -1.372, "structure_is_from": "the Materials Project"}, {"formula": "Ba12N7", "space_group": "P2/m", "share_of_atoms": 0.179, "formation_energy_eV_per_atom": -0.624, "structure_is_from": "our own calculations"}, {"formula": "BaN2", "space_group": "C2/c", "share_of_atoms": 0.021, "formation_energy_eV_per_atom": -0.68, "structure_is_from": "the Materials Project"}], "energy_above_that_mixture_meV_per_atom": 20}, "structure": {"cell": {"a": 6.55, "b": 9.589, "c": 6.404, "beta": 90.83}, "sites": [["Li", "8j", 0.139, 0.3253, 0.1169], ["Ba", "2a", 0, 0, 0], ["Ba", "4h", 0, 0.191, 0.5], ["Si", "4i", 0.3993, 0, 0.324], ["N", "4i", 0.3325, 0, 0.6098], ["N", "8j", 0.182, 0.349, 0.8029]], "relaxed_in": "r²SCAN", "before_relaxation": {"source": "a calculated one from the Open Quantum Materials Database", "space_group": "C2/m", "cell": {"a": 6.558, "b": 9.646, "c": 6.413, "beta": 90.46}, "sites": [["Li", "8j", 0.1386, 0.3259, 0.1179], ["Ba", "2a", 0, 0, 0], ["Ba", "4h", 0, 0.191, 0.5], ["Si", "4i", 0.3989, 0, 0.324], ["N", "4i", 0.3316, 0, 0.6124], ["N", "8j", 0.1826, 0.3491, 0.8028]]}}, "notes_on_the_results": {"notes": ["Through its 4 N, Li shares a face with 1 Ba, edges with 2 Li, 2 Ba and 1 Si, and corners with 3 Li (Li–N–Li 87 to 113°), 7 Ba and 3 Si. Through its 6 N, Ba1 shares edges with 4 Li, 4 Ba and 2 Si, and corners with 8 Li, 8 Ba (Ba–N–Ba 113 to 157°) and 4 Si. Through its 8 N, Ba2 shares faces with 2 Li, 2 Ba and 2 Si, edges with 2 Li, 4 Ba and 2 Si, and corners with 10 Li, 8 Ba and 2 Si. Through its 4 N, Si shares faces with 2 Ba, edges with 2 Li, 3 Ba and 1 Si, and corners with 6 Li and 4 Ba.", "No moments survive from a start with parallel spins.", "The band gap is indirect, from a point near k = (0.24, 1, −0.33) to the zone-boundary point k = (0, 1, 0). The least direct gap lies at a point near k = (0.04, 1, −0.07). Here k is in the reciprocal axes of the conventional cell."]}, "run_times": {"relaxation_and_ground_state": ["The learned potential PET-MAD, first guess at the structure, which DFT may not use (15 atoms): 15 s on 4 vCPUs (AMD EPYC).", "r²SCAN single point, 2 runs (15 atoms): 17 s (192 k-points) and 23 s (48 k-points, spin-polarised) on 4 vCPUs (Intel Xeon).", "r²SCAN relaxation (15 atoms, 48 k-points, 6 steps): 8 s on 16 vCPUs (Intel Xeon).", "r²SCAN single point with band energies (15 atoms, 48 k-points, bands at 114 k-points): 17 s on 16 vCPUs (Intel Xeon).", "r²SCAN single point with band energies, 3 runs (15 atoms, 48 k-points): from 10 s (bands at 20 k-points) to 20 s (bands at 10 k-points) on 4 vCPUs (Intel Xeon), summing to 49 s.", "Together these used 14 vCPU-minutes."]}}